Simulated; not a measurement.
{"formula": "LiTlSbBr6", "space_group": "P312", "property": "relaxed structure and formation energy", "method": {"name": "r²SCAN+rVV10", "program": "our DFT code"}, "notes": ["A learned potential took the relaxation's first steps, and DFT finished it. No distortion of lower symmetry was looked for, except any that an order of spins or orbitals brings, so the crystal may be unstable against one.", "The values with spin–orbit coupling rest on a further run, with no atom moved. All the others leave it out. In our tests on six compounds, our DFT code and VASP differed by 0.01 eV per atom on average in the coupling's effect on the formation energy.", "The hull is built from a list of measured and predicted phases of these elements, in the same method. Most of those were relaxed by a learned potential and then loosely by DFT, which in a few left the potential's cell as it was.", "Without spin–orbit coupling, which lowers free atoms of Tl, Pb, Bi and Po, the cohesive energy is too high.", "The states at the Fermi level are averaged over about 0.1 eV.", "The formation energy is relative to bcc Li, hcp Tl, rhombohedral Sb and solid Br₂.", "Our list of phases has no other structure of this formula, so none was compared."], "caution": "Some of these results are doubtful; see the notes after them.", "structure": {"cell": {"a": 6.954, "c": 6.901}, "sites": [["Li", "1a", 0, 0, 0], ["Tl", "1d", "1/3", "2/3", 0.5], ["Sb", "1e", "2/3", "1/3", 0], ["Br", "6l", 0.336, 0.0297, 0.7734]], "relaxed_in": "r²SCAN+rVV10", "before_relaxation": {"source": "a calculated one from the Alexandria database", "space_group": "P312", "cell": {"a": 7.09, "c": 7.253}, "sites": [["Li", "1a", 0, 0, 0], ["Tl", "1d", "1/3", "2/3", 0.5], ["Sb", "1e", "2/3", "1/3", 0], ["Br", "6l", 0.338, 0.0332, 0.7838]]}}, "values": {"formation_energy_eV_per_atom": -0.866, "energy_above_hull_meV_per_atom": 57, "cohesive_energy_eV_per_atom": 2.61, "band_gap_eV": 0.0, "states_at_fermi_level_per_eV_per_atom": 0.61, "unenhanced_sommerfeld_coefficient_mJ_per_K2_per_mol_of_atoms": 1.43, "density_g_per_cm3": 4.67, "volume_Å3_per_atom": 32.11, "magnetic_order": "none", "formation_energy_with_spin_orbit_eV_per_atom": -0.845, "band_gap_with_spin_orbit_eV": 0.0, "states_at_fermi_level_with_spin_orbit_per_eV_per_atom": 0.6, "dimensions_of_bonding": 3, "is_polar": false, "nearest_neighbours_Å": {"Sb–Br": 2.71, "Li–Br": 2.73, "Tl–Br": 3.14}, "neighbours": {"Li": "6 Br at 2.73 Å [LiBr₆ octahedron, angles 84 to 95°]", "Tl": "6 Br at 3.14 Å [TlBr₆ octahedron]", "Sb": "6 Br at 2.71 Å [SbBr₆ octahedron, angles 85 to 95°]", "Br": "1 Sb at 2.71 Å, 1 Li at 2.73 Å and 1 Tl at 3.14 Å"}, "lowest_mixture_of_other_formulas": [{"formula": "SbBr3", "space_group": "P2_1/c", "share_of_atoms": 0.296, "formation_energy_eV_per_atom": -0.669, "structure_is_from": "our own calculations"}, {"formula": "Tl3Sb2Br9", "space_group": "P2_1/c", "share_of_atoms": 0.259, "formation_energy_eV_per_atom": -0.811, "structure_is_by_analogy": true}, {"formula": "LiBr", "space_group": "Fm-3m", "share_of_atoms": 0.222, "formation_energy_eV_per_atom": -1.736, "structure_is_from": "the Materials Project"}, {"formula": "TlBr3", "space_group": "C2/m", "share_of_atoms": 0.222, "formation_energy_eV_per_atom": -0.577, "structure_is_by_analogy": true}], "energy_above_that_mixture_meV_per_atom": 57}, "notes_on_the_results": {"notes": ["Through its 6 Br, Li shares edges with 3 Sb, and corners with 6 Tl. Through its 6 Br, Tl shares corners with 6 Li and 6 Sb. Through its 6 Br, Sb shares edges with 3 Li, and corners with 6 Tl.", "The SbBr₃ in the mixture lies 6 meV per atom below a measured form, which is in space group Pnma (COD 1534382).", "The relaxation ended with a net 0.13 μB in its cell of 9 atoms, which counts as only a trace, so the final run had no spin.", "In our runs, under 1% of the halogen-rich crystals that began from a measured structure were metals without moments. So the real crystal may distort, split its valences or take moments, and have a gap, though HSE06 seldom opened one in such a metal's own structure."], "on_the_method": {"known_error": "On compounds with a large volume per atom in our tests, it missed measured formation enthalpies by 0.06 eV per atom and volumes by 1.7% on average. Its competing phases and elements may have used any of our builds. Put on one zero, their energies agreed within 0.13 meV per atom in nine of ten, but about one magnetic run in fifty ended in another state."}}, "run_times": {"relaxation_and_ground_state": ["The learned potential PET-MAD, first guess at the structure, which DFT may not use (9 atoms): 17 s on 4 vCPUs (AMD EPYC).", "Our DFT code, r²SCAN+rVV10 single point, 3 runs (9 atoms): from 13 s (81 k-points, light settings) to 22 s (81 k-points, spin-polarised, light settings) on 4 vCPUs (Intel Xeon), summing to 56 s.", "Our DFT code, r²SCAN+rVV10 relaxation, 4 runs (9 atoms): from 5 s (7×7×7 k-mesh, 2 steps) to 98 s (150 k-points, spin-polarised, 16 steps) on 16 vCPUs, summing to 2.6 min.", "Our DFT code, r²SCAN+rVV10 single point with band energies (9 atoms, 192 k-points, bands at 116 k-points): 16 s on 16 vCPUs (Intel Xeon).", "Our DFT code, r²SCAN+rVV10 single point with density of states (9 atoms, 81 k-points, 648-point k-mesh for the density of states): 17 s on 16 vCPUs (Intel Xeon).", "Our DFT code, r²SCAN+rVV10+SOC single point with density of states (9 atoms, 81 k-points, 648-point k-mesh for the density of states): 44 s on 16 vCPUs (Intel Xeon).", "Together these used 68 vCPU-minutes."]}}